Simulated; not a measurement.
{"formula": "Ti4Nb4Pt", "space_group": "Fmmm", "property": "magnetic ground state among collinear orders", "method": {"name": "r²SCAN", "program": "dft", "known_error": "On metals with no moment on V to Ni or in an f shell in our tests, it told rightly whether a magnet has a net moment or is an antiferromagnet in 4 of 7, gave moments to 7 of 18 that have no magnetic order, and made weak magnets' moments several times too large. Its competing phases and elements may have used any of our builds. Put on one zero, their energies agreed within 0.13 meV per atom in nine of ten, but about one magnetic run in fifty ended in another state."}, "notes": ["The moments are spins alone, and a site's is that within a sphere whose radius is about 0.4 of its atom's shortest bond.", "A label such as Ti1 counts that element's sites, in the structure's order.", "The values with spin–orbit coupling rest on a further run, with no atom moved and the spins started along c. All the others leave it out."], "caution": "Some of these results are doubtful; see the notes after them.", "values": {"magnetic_order": "antiferromagnetic", "kind_of_order_is_decided_in_this_method": true, "net_moment_μB_per_formula_unit": 0.0, "site_moments_μB": {"Ti1": [0.53, -0.53], "Ti2": [0.72, -0.72], "Nb": [0.13, -0.13], "Pt": [0.05, -0.05]}, "with_spin_orbit": {"sizes_of_spin_moments_μB": {"Ti": {"from": 0.55, "to": 0.74}}}, "without_it_on_the_same_k_points": {"sizes_of_spin_moments_μB": {"Ti": {"from": 0.54, "to": 0.74}}}, "list_of_orders": [{"order": "the ground state's order (spins opposed in all of the Ti2–Ti2 pairs at 3.11 Å and none at 4.88 Å)", "energy_meV_per_magnetic_atom": -4.6}, {"order": "parallel spins (0.3 μB on Ti)", "energy_meV_per_magnetic_atom": 0}, {"order": "spins opposed in all of the Ti2–Ti2 pairs at 3.11 Å and all at 4.88 Å (0.4 μB on only half of the Ti)", "energy_meV_per_magnetic_atom": 1.4}, {"order": "no moments", "energy_meV_per_magnetic_atom": 2.9}]}, "structure": {"cell": {"a": 4.483, "b": 9.788, "c": 14.074}, "sites": [["Ti", "8h", 0, 0.3372, 0], ["Ti", "8i", 0, 0, 0.3284], ["Nb", "16m", 0, 0.1694, 0.1642], ["Pt", "4a", 0, 0, 0]], "relaxed_in": "r²SCAN", "starting_structure": "a calculated one from the Alexandria database"}, "ground_state": {"method": "r²SCAN", "program": "dft", "energy_above_hull_meV_per_atom": 91}, "notes_on_the_results": {"notes": ["By their coarse meshes of k-points, the list's energies can be several meV off.", "Spins are parallel out to 2.89 Å, and opposed in all of the Ti2–Ti2 pairs at 3.15 Å and in none of the Ti1–Ti1 pairs at 3.19 Å. The spins form (001) layers 2.2 to 2.4 Å apart, three up and three down. DFT often gives a metal weak moments that the real one lacks, so this one's may not be real.", "This is the lowest state found from 19 collinear starts. The list's distances and energies, per Ti, are from rougher runs with fewer k-points, on the structure relaxed from parallel spins. With the two compared states relaxed and with the full k-points, this state lies 7.9 meV per Ti below parallel spins."]}}